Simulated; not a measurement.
{"formula": "Ba2Zn3Ga4Sn", "space_group": "P-4m2", "property": "Mössbauer parameters", "of": {"nucleus": "119Sn"}, "method": {"name": "r²SCAN", "program": "dft", "known_error": "In our tests its isomer shifts missed 27 measured ones by 0.12 mm/s on average, and its splittings were typically a quarter off, and too large for tin(II)."}, "notes": ["The parameters are for atoms at rest. Velocities are for the γ ray of 23.87 keV. The splitting has the sign of eQVzz, for the excited level's tabulated quadrupole moment Q of −132 mb (Stone, IAEA, INDC(NDS)-0833, 2021).", "The isomer shift is against CaSnO₃ or SnO₂, from the density at the nucleus by a straight line that is fitted to the measured shifts of 27 sites. How well it ranks similar crystals hasn't been tested.", "Spin–orbit coupling is left out, which can move the gradients at and beside Sn. In our tests it moved some heavy elements' by next to nothing, and Bi's in Bi₂Se₃ by over half."], "structure": {"cell": {"a": 4.53, "c": 11.158}, "sites": [["Ba", "2g", 0, 0.5, 0.257], ["Zn", "1a", 0, 0, 0], ["Zn", "2g", 0, 0.5, 0.6222], ["Ga", "1c", 0.5, 0.5, 0.5], ["Ga", "1d", 0, 0, 0.5], ["Ga", "2g", 0, 0.5, 0.8563], ["Sn", "1b", 0.5, 0.5, 0]], "relaxed_in": "r²SCAN", "starting_structure": "a calculated one from the Alexandria database"}, "values": {"sites": {"Sn": {"isomer_shift_mm_per_s": 2.05, "quadrupole_splitting_mm_per_s": 0.97, "Vzz_1e21_V_per_m2": -11.6, "asymmetry": 0, "Vzz_axis": "along c"}}}, "ground_state": {"method": "r²SCAN", "program": "dft", "energy_above_hull_meV_per_atom": 64, "magnetic_order": "none"}, "notes_on_the_results": {"notes": ["By Löwdin's projections, Sn's valence shell holds 1.27 s and 2.70 p electrons, of which the p orbital along the axis of Vzz holds 0.92 electrons, and the two across it 0.89 each on average. These counts move charge from anions to cations, so they compare only between sites with like neighbours, and to about 0.03 electron. In our tests an imbalance of under 0.2 electron followed the gradient poorly. In a few test crystals an s electron was worth about +3.6 mm/s of shift, and a p electron −0.4."]}, "run_times": {"this_property": ["r²SCAN single point with electric field gradients (10 atoms, 1,620 k-points): 28 s on 16 vCPUs (AMD EPYC).", "r²SCAN single point with electric field gradients (10 atoms, 784 k-points): 39 s on 4 vCPUs (AMD EPYC).", "r²SCAN single point (10 atoms, 384 k-points): 34 s on 4 vCPUs (AMD EPYC).", "Together these used 12 vCPU-minutes."]}}